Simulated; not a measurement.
{"material": "Cd(0001) on Ta-ended TaN(0001) (tungsten carbide structure)", "family": "metal films on conducting carbides and nitrides", "design": {"metal": "Cd(0001)", "substrate": "theta-TaN(0001):Ta"}, "interface": "Cd(0001) on Ta-ended TaN(0001) (tungsten carbide structure)", "metal_structure": "hcp", "model": "A clean film on a clean face, at 0 K. It is strained to a common cell with at least six of its atoms to a layer, and never to a smaller one or a multiple of that, even where the two lattices match, so it usually meets the face at many different sites. The work of adhesion is the work to part them, or twice the metal's surface energy if that is less. The contact angle follows from it by the Young–Dupré equation.", "method": "r²SCAN+rVV10 with PAW at 450 eV, in the DFT code. The learned potential PET-MAD searched for the face's reconstruction and the film's placing, and DFT relaxed the lowest that it found, with the ceramic's lower half held and the film's outer layers rigid. There is no dipole correction. Each material's crystal and surface energy, and an insulator's band edges, were calculated once beforehand, and aren't among this design's timed runs.", "check_against_measurements": {"summary": "The work of adhesion was compared with published wetting, mostly read at second hand (Samsonov 1980, Xiao 1996, Nicholas 1998, Frage 2002, and others). Nearly all is of liquid drops, whose works were divided by 0.78, the median ratio of the liquids' measured tensions to the calculated surface energies. Only six pairs on these crystals were scored, too few for a verdict. Changes between Ag, Cu, Co and Ni on TiN were 0.89 J/m² off, against 1.68 for predicting none. The one change of substrate was 2.7 J/m² off, against a single doubtful angle for Co on ZrN, so the least change is supported only for a change of metal. On TiN and TiC, Ag, Cu, Co and Sn came out 0.5 to 1.2 J/m² too high. Pairs that reacted in the laboratory or were disputed were left out, though some are allowed here, such as Co on TiC. The angle was not scored, and the height is unchecked. Those six are all on the rock salt structure. Two that were found later, Cu on Mo₂C and Ag on Ti₂SnC, were missed by 0.1 and 0.2 J/m². The second was calculated to wet fully, so its value is just twice silver's surface energy. The other structures are unchecked, as are films of Sb, Bi and compounds.", "properties": {"work of adhesion": {"bar": "missed, with an error in a change of 1.30 J/m² where at most 0.45 was allowed, on 4 independent changes where 8 were needed", "least_change_taken_as_resolved": "1.5 J/m²"}}}, "warnings": ["This face's ending names its highest atoms, or an ionic crystal's highest cation, which needn't make up its whole outer plane."], "caution": "Some of these results are doubtful; see the notes after them.", "work_of_adhesion_J_per_m2": 0.92, "work_to_part_J_per_m2": 2.95, "work_to_part_before_sides_relax_J_per_m2": 3.11, "work_to_part_by_PET_MAD_J_per_m2": 3.39, "given_back_as_sides_relax_J_per_m2": {"film": 0.16, "ceramic": 0.01}, "contact_angle_degrees": 0, "metal_surface_energy_J_per_m2": 0.46, "ceramic_surface_energy_mean_of_both_faces_J_per_m2": 4.51, "first_layer_above_highest_ceramic_atom_angstrom": 2.49, "first_layer_to_nearest_ceramic_atom": {"Cd–Ta": {"least_angstrom": 2.99, "mean_angstrom": 3.01, "film_atoms": 7, "film_atoms_near_the_least": 7, "near_means_within_angstrom": 0.35}, "Cd–N": {"least_angstrom": 3.92, "mean_angstrom": 3.94, "film_atoms": 7, "film_atoms_near_the_least": 7, "near_means_within_angstrom": 0.35}}, "in_the_top_angstrom_of_a_cell_of_the_bare_face": "1 Ta", "area_angstrom2": 52.0, "film_principal_strains": [-0.0131, -0.0131], "angle_as_laid_between_film_shortest_in_plane_bond_and_face_shortest_repeat_degrees": 21.8, "k_mesh": [4, 4, 1], "crystals": ["TaN is indexed in P-6m2, with a = 2.930 Å, c = 2.880 Å, as DFT relaxed it. It started from the Crystallography Open Database's entry 1538016, which PET-MAD relaxed first."], "structure_relaxed_by_PET_MAD": {"cell_angstrom": [[-1.465, 7.612, 0.0], [-7.325, 2.537, 0.0], [0.0, 0.0, 28.827]], "elements": ["Ta", "Ta", "Ta", "Ta", "Ta", "Ta", "Ta", "N", "N", "N", "N", "N", "N", "N", "Ta", "Ta", "Ta", "Ta", "Ta", "Ta", "Ta", "N", "N", "N", "N", "N", "N", "N", "Ta", "Ta", "Ta", "Ta", "Ta", "Ta", "Ta", "N", "N", "N", "N", "N", "N", "N", "Cd", "Cd", "Cd", "Cd", "Cd", "Cd", "Cd", "Cd", "Cd", "Cd", "Cd", "Cd", "Cd", "Cd", "Cd", "Cd", "Cd", "Cd", "Cd", "Cd", "Cd", "Cd", "Cd", "Cd", "Cd", "Cd", "Cd", "Cd"], "positions_angstrom": [[-7.322, 7.61, 12.381], [-4.395, 7.607, 12.381], [-5.861, 5.073, 12.381], [-2.928, 5.07, 12.382], [-4.393, 2.537, 12.382], [-1.468, 2.534, 12.382], [-7.324, 2.534, 12.383], [-2.93, 3.382, 10.928], [-7.326, 5.919, 10.928], [-1.466, 0.845, 10.928], [-5.86, 3.382, 10.928], [-1.466, 5.92, 10.928], [-5.86, 8.457, 10.928], [-4.395, 5.919, 10.928], [-7.325, 7.612, 9.491], [-4.395, 7.613, 9.491], [-5.86, 5.075, 9.49], [-2.93, 5.075, 9.491], [-4.395, 2.538, 9.491], [-1.465, 2.538, 9.49], [-0.0, 0.001, 9.49], [-2.93, 3.383, 8.089], [-7.325, 5.92, 8.089], [-1.465, 0.846, 8.089], [-5.86, 3.383, 8.089], [-1.465, 5.92, 8.089], [-5.86, 8.458, 8.089], [-4.395, 5.92, 8.089], [-7.324, 7.612, 6.539], [-4.395, 7.612, 6.539], [-5.86, 5.074, 6.539], [-2.93, 5.074, 6.539], [-4.394, 2.537, 6.539], [-1.465, 2.537, 6.539], [-7.324, 2.537, 6.539], [-2.929, 3.384, 5.5], [-7.324, 5.921, 5.5], [-1.464, 0.846, 5.5], [-5.859, 3.384, 5.5], [-1.464, 5.921, 5.5], [-5.859, 8.458, 5.5], [-4.394, 5.921, 5.5], [-8.799, 13.545, 14.861], [-8.774, 8.458, 14.86], [-10.255, 10.971, 14.859], [-13.162, 10.985, 14.86], [-11.721, 13.527, 14.885], [-7.34, 10.997, 14.859], [-13.198, 16.044, 14.862], [-6.556, 8.33, 17.778], [-8.815, 10.154, 17.501], [-8.372, 13.027, 17.796], [-11.137, 11.97, 17.589], [-10.699, 14.849, 17.599], [-13.408, 13.793, 17.603], [-11.531, 9.107, 17.786], [-9.028, 14.623, 20.541], [-9.865, 8.823, 20.541], [-9.446, 11.723, 20.541], [-12.167, 10.636, 20.541], [-11.748, 13.536, 20.541], [-7.144, 9.911, 20.541], [-14.05, 15.348, 20.541], [-6.517, 8.34, 23.326], [-8.819, 10.152, 23.326], [-8.4, 13.052, 23.326], [-11.121, 11.965, 23.326], [-10.702, 14.864, 23.326], [-13.423, 13.777, 23.326], [-11.539, 9.065, 23.326]]}, "structure_relaxed_by_DFT": {"cell_angstrom": [[-1.465, 7.612, 0.0], [-7.325, 2.537, 0.0], [0.0, 0.0, 28.827]], "elements": ["Ta", "Ta", "Ta", "Ta", "Ta", "Ta", "Ta", "N", "N", "N", "N", "N", "N", "N", "Ta", "Ta", "Ta", "Ta", "Ta", "Ta", "Ta", "N", "N", "N", "N", "N", "N", "N", "Ta", "Ta", "Ta", "Ta", "Ta", "Ta", "Ta", "N", "N", "N", "N", "N", "N", "N", "Cd", "Cd", "Cd", "Cd", "Cd", "Cd", "Cd", "Cd", "Cd", "Cd", "Cd", "Cd", "Cd", "Cd", "Cd", "Cd", "Cd", "Cd", "Cd", "Cd", "Cd", "Cd", "Cd", "Cd", "Cd", "Cd", "Cd", "Cd"], "positions_angstrom": [[-7.32, 7.618, 12.362], [-4.39, 7.606, 12.362], [-5.866, 5.075, 12.362], [-2.925, 5.071, 12.366], [-4.394, 2.542, 12.367], [-1.469, 2.536, 12.366], [-7.324, 2.538, 12.367], [-2.929, 3.383, 10.925], [-7.327, 5.921, 10.924], [-1.465, 0.845, 10.925], [-5.86, 3.384, 10.925], [-1.463, 5.92, 10.925], [-5.857, 8.46, 10.925], [-4.394, 5.918, 10.924], [-7.324, 7.612, 9.49], [-4.394, 7.612, 9.49], [-5.86, 5.075, 9.489], [-2.929, 5.074, 9.49], [-4.394, 2.538, 9.49], [-1.465, 2.537, 9.49], [0.0, -0.0, 9.49], [-2.93, 3.383, 8.089], [-7.325, 5.92, 8.089], [-1.465, 0.846, 8.089], [-5.86, 3.383, 8.089], [-1.465, 5.92, 8.089], [-5.86, 8.458, 8.089], [-4.395, 5.92, 8.089], [-7.324, 7.612, 6.539], [-4.395, 7.612, 6.539], [-5.86, 5.074, 6.539], [-2.93, 5.074, 6.539], [-4.394, 2.537, 6.539], [-1.465, 2.537, 6.539], [-7.324, 2.537, 6.539], [-2.929, 3.384, 5.5], [-7.324, 5.921, 5.5], [-1.464, 0.846, 5.5], [-5.859, 3.384, 5.5], [-1.464, 5.921, 5.5], [-5.859, 8.458, 5.5], [-4.394, 5.921, 5.5], [-8.805, 13.562, 14.849], [-8.781, 8.475, 14.863], [-10.242, 10.983, 14.865], [-13.148, 10.991, 14.85], [-11.718, 13.533, 14.892], [-7.341, 10.99, 14.861], [-13.199, 16.041, 14.847], [-6.552, 8.329, 17.758], [-8.806, 10.16, 17.528], [-8.354, 13.026, 17.764], [-11.107, 11.987, 17.624], [-10.705, 14.864, 17.63], [-13.394, 13.776, 17.627], [-11.521, 9.123, 17.758], [-9.032, 14.62, 20.429], [-9.869, 8.82, 20.429], [-9.451, 11.72, 20.429], [-12.171, 10.633, 20.429], [-11.753, 13.532, 20.429], [-7.149, 9.908, 20.429], [-14.055, 15.345, 20.429], [-6.521, 8.337, 23.215], [-8.823, 10.149, 23.215], [-8.404, 13.049, 23.215], [-11.125, 11.962, 23.215], [-10.706, 14.862, 23.215], [-13.427, 13.774, 23.215], [-11.544, 9.062, 23.215]]}, "work_of_adhesion_is_capped": "The calculated work to part is larger than the metal's own work of cohesion, so the work of adhesion is the latter. The work to part is the interface's, and a margin of under about 0.1 J/m² doesn't settle which would break first.", "notes_on_the_results": {"warnings": ["The first layer's atoms have moved sideways against one another by 1.0 Å in rms, so that layer has turned or rearranged under the rest of the film, and the results are for that structure. In PET-MAD this placing takes 3.39 J/m² to part, against a median of 2.97 for all 16.", "Relaxed from where they part, the two sides would give 3.08 J/m². The work to part is less, since a side lies lower when it's relaxed as it was first made."]}, "run_times": ["search of a film's placings with PET-MAD (70 atoms): 49 s on 16 vCPUs (Intel Xeon).", "r²SCAN+rVV10 relaxation of a slab, 5 runs (28 to 70 atoms): 46 to 325 s each on 16 vCPUs (AMD EPYC)."]}